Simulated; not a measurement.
{"formula": "CaNiSi2", "space_group": "Cmcm", "property": "optical response and colour of a metal", "method": {"name": "r²SCAN", "program": "dft", "known_error": "In our tests on 21 metals, its reflectance near 633 nm missed the measured one by 4 percentage points in the median, but by 19 to 28 in copper, TiN and AuAl₂, and in an earlier test by 38 in VN."}, "notes": ["The spectrum is that of independent particles, without local fields or spin–orbit coupling. The free electrons' damping isn't calculated, but taken as 0.1 eV. The transitions between bands are smeared by 0.1 eV, and their lifetimes, which would smooth peaks and dips, are left out.", "A reflectance is a flat surface's at normal incidence, and the colour is that of its mirror reflection in daylight. They and ε are means over polarisations. The film is free-standing and has that mean ε, and the sunlight is AM1.5G. The sphere is far smaller than the wavelength, and a value for a range is a mean over photon energy. The dip is the lowest clear local minimum from 390 to 750 nm, and its place is only rough.", "The lowest plasmon is taken as the first energy at which ε₁ rises through zero with an ε₂ under 2, or under 5 if that zero is sharp. The strongest peak of energy loss can lie far higher. Over 8 eV ε₁ often grazes zero, so the plasmon can be many eV wide, and another zero could have counted. Its energy hasn't been tested against measurement."], "values": {"unscreened_plasma_energy_of_free_electrons_eV": 5.04, "least_unscreened_plasma_energy_over_polarisations_eV": 4.09, "polarisation_of_plasmon_and_onset": "along c", "lowest_plasmon_eV": 16.01, "interband_onset_eV": null, "reflectance_percent": {"450 nm": 37, "550 nm": 39, "633 nm": 44, "650 nm": 45}, "permittivity_at_633_nm": {"ε1": -0.55, "ε2": 9.9}, "dip_in_reflectance": {"wavelength_nm": 460, "reflectance_percent": 37}, "interband_ε2": {"0.5 eV": 33, "0.75 eV": 23, "1 eV": 23, "1.25 eV": 15, "1.5 eV": 12, "2 eV": 9.5, "3 eV": 11, "5 eV": 7.7}, "plasmonic_quality_−ε1/ε2_at_633_nm": 0.06, "colour_CIELAB": {"L*": 69, "a*": 2, "b*": 3, "C*": 3}, "sunlight_absorbed_by_an_opaque_piece_percent": 45, "daylight_through_a_10_nm_film_percent": 41, "width_of_hyperbolic_range_eV": 0.0, "absorption_of_a_small_sphere_in_water_um2_per_um3": {"400 to 700 nm": 20, "700 to 1350 nm": 9.2}, "mean_interband_ε2_from_800_to_2500_nm": 20}, "structure": {"cell": {"a": 4.083, "b": 16.765, "c": 3.896}, "sites": [["Ca", "4c", 0, 0.1078, 0.25], ["Ni", "4c", 0, 0.3224, 0.25], ["Si", "4c", 0, 0.459, 0.25], ["Si", "4c", 0, 0.7507, 0.25]], "relaxed_in": "r²SCAN", "starting_structure": "a calculated one from the Materials Cloud three-dimensional crystals database, as copied in the data set Massive Atomic Diversity"}, "ground_state": {"method": "r²SCAN", "program": "dft", "energy_above_hull_meV_per_atom": 0, "magnetic_order": "none"}, "notes_on_the_results": {"notes": ["The free electrons' plasma energy is 5.04 eV (5.2 along a, 4.1 along b and 5.7 along c). The plasmon is given for light polarised along c, where the crystal conducts best. That polarisation's ε₁ first rises through zero at 2.09 eV, but with an ε₂ of 8.6 that is too damped to count as a plasmon. The lowest zero that is sharp, or has little loss, is the plasmon at 16.01 eV.", "For light polarised along c, the ε₂ of the transitions between bands is already over 1 at 0.3 eV, the lowest energy that is looked at, so no onset is given. A clear window, in which it stays under 1 just above the plasmon, is looked for only where the plasmon lies under 5 eV.", "At 633 nm, by axis, ε is 1.2 + 9.7i along a, −0.93 + 10i along b and −1.9 + 9.7i along c. Depending on the polarisation, it reflects 39% along a, 45% along b and 46% along c, a contrast of 7 points.", "The absorption of a small sphere of it in water has no strong, clear peak between 0.5 and 5 eV, but rises to 61 μm² per μm³ by 5 eV. The sphere's plasmon needs ε₁ near −3.5 and a small ε₂.", "From 3.65 eV to 5.41 eV, ε₁ is negative for one polarisation and positive for another, and that is the widest of several such stretches. But to count as hyperbolic it has to be larger in size than ε₂ in both, and no such range is 0.05 eV wide. Within that stretch it comes nearest at 5.11 eV, where ε is 1.9 + 8.5i along a, −1.5 + 6.7i along b and −1.5 + 7.4i along c."]}, "run_times": {"this_property": ["r²SCAN single point with independent-particle optics (8 atoms, 448 k-points, 61 empty bands): 14 min on 4 vCPUs (AMD EPYC)."]}}